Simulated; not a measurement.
{"formula": "TlAgPuBr6", "space_group": "P-31c", "property": "refractive index and optical absorption", "method": {"name": "r²SCAN+rVV10 by independent particles, moved to HSE06's gap, without excitons, local fields, phonons or spin–orbit coupling", "program": "dft", "known_error": "We have no test on magnets, and in our tests on 54 other crystals with direct gaps over 1.2 eV, it missed the refractive index measured below the gap by 3% on average."}, "notes": ["Spin–orbit coupling, which is left out, splits a partly filled f shell, and may change the gap and this spectrum markedly.", "The onsets share the error of HSE06's gap. We have no test on such magnets, and in our tests on four magnetic dioxides of actinides HSE06 missed the measured gap by 0.3 eV on average.", "Coordinates of k are in the reciprocal axes of the conventional cell.", "The remaining notes are on the crystal's structure and ground state.", "A partly filled 5f shell has several states in r²SCAN, and a calculation can end in one that is up to 0.1 eV per atom above the lowest, with another gap and another ranking of the magnetic orders.", "r²SCAN puts the filled 5f levels of plutonium too high and the empty ones too low, so the real gap may be much wider than r²SCAN's, as it was by 1.5 to 2 eV in our tests of three dioxides.", "The ground state's two gaps alone don't show whether spin–orbit coupling has inverted the bands.", "r²SCAN+rVV10 can choose the wrong magnetic order, or give one to a crystal that really has none."], "caution": "Some of these results are doubtful; see the notes after them.", "values": {"refractive_index_at_long_wavelengths": 2.16, "electronic_permittivity": 4.66, "refractive_index_at_589_nm": 2.1, "refractive_index_at_589_nm_by_polarisation": {"across c": 2.08, "along c": 2.14}, "birefringence_at_long_wavelengths": 0.051, "birefringence_at_589_nm": 0.059, "abbe_number": null, "onset_of_direct_absorption_at_1_per_μm_eV": 1.16, "onset_above_band_gap_eV": 0.13, "onset_of_direct_absorption_at_10_per_μm_eV": 3.7, "direct_absorption_at_589_nm_per_μm": 1.8, "efficiency_of_an_ideal_solar_cell_0.5_μm_thick_by_direct_absorption_percent": 28.2}, "structure": {"cell": {"a": 7.088, "c": 14.348}, "sites": [["Tl", "2b", 0, 0, 0], ["Ag", "2c", "1/3", "2/3", 0.25], ["Pu", "2d", "2/3", "1/3", 0.25], ["Br", "12i", 0.0094, 0.3685, 0.6335]], "relaxed_in": "r²SCAN+rVV10", "starting_structure": "a calculated one from the Alexandria database"}, "ground_state": {"method": "r²SCAN+rVV10", "program": "dft", "energy_above_hull_meV_per_atom": 37, "magnetic_order": "ferromagnetic", "kind_of_order_is_decided_in_this_method": false}, "notes_on_the_results": {"notes": ["Every transition is moved up by 0.85 eV, which makes the least direct gap 1.06 eV, as in HSE06. The band gap in HSE06 is 1.03 eV, and without phonons nothing is absorbed between the two.", "The transition across r²SCAN+rVV10's least direct gap, at a point near k = (0.34, 0.32, 0.44), is forbidden or nearly so: its Kane energy 2|p|²/m is under 0.01 eV. No transition at that point up to 3.0 eV higher has a mean Kane energy of 1 eV.", "The polarisations' onsets lie close together: their spread, from where one reaches 1 per μm to where all do, is 0.03 eV.", "Up to 8 eV, the mean ε₂, smoothed by 0.1 eV, has 5 peaks, of which the lowest in energy and the most prominent are 2.0 at 1.6 eV, 0.96 at 2.3 eV, 1.5 at 3.9 eV and 4.3 at 6.5 eV.", "Light of 589 nm lies above the direct gap, so the index there is the real part of a complex one, which we haven't tested and which can change fast with the wavelength. The mean index rises by 0.2862 from 656 to 486 nm, for an Abbe number of 3.9, which doesn't count, since the crystal absorbs at or near those wavelengths.", "Sunlight (AM1.5G) offers 46.6 mA/cm² above the band gap of 1.03 eV, of which a film 500 nm thick on a mirror, with no reflection at its front, absorbs 41.6. With only the radiative loss of a perfect absorber with that gap, a film's efficiency would be 28.2%. That is as uncertain as the absorption near the edge.", "The shift exceeds the gap that it corrects, so the strength of the absorption near the edge is uncertain. Where that absorption is strong, the index is uncertain too, even at long wavelengths. In a magnet one shift for all transitions is crude, and those within an ion's own shell, which colour many such crystals, are missing. With Tl and Pu, spin–orbit coupling could lower the edge by anything from almost nothing to about 1.2 eV, and no value from this spectrum is corrected for that. If p, d or f levels of Tl and Pu form a band edge, spin–orbit coupling mixes them, which can brighten a weak or forbidden transition, though not one that parity forbids. r²SCAN+rVV10 misplaces the f levels of Pu, so the transitions from or to them are unreliable.", "The remaining notes are on the crystal's structure and ground state.", "The ground state's moments on plutonium are the spins alone, without the orbital moments that spin–orbit coupling brings. The real moments on plutonium, and their order, may be quite different, or they may vanish.", "The magnetic order is undecided, since the lowest states are too close to rank with confidence. The spins lie 7.1 Å or more apart and hardly couple, so they would be paramagnetic at all but the lowest temperatures."]}, "run_times": {"this_property": ["HSE06 single point with band energies (18 atoms, 12 k-points, bands at 4 k-points, spin-polarised): 20 min on 16 vCPUs (Intel Xeon).", "HSE06 single point with band energies (18 atoms, 12 k-points, bands at 4 k-points, spin-polarised): 16 min on 32 vCPUs (Intel Xeon).", "PBEsol+U single point, 3 runs (18 atoms, 4 k-points, spin-polarised): 38 to 64 s each on 4 vCPUs (Intel Xeon), summing to 2.5 min.", "PBEsol+U search for the lowest filling of the orbitals (18 atoms, 4 k-points, spin-polarised, light settings): 4.7 min on 4 vCPUs (Intel Xeon).", "r²SCAN+rVV10 single point with independent-particle optics, 2 runs (18 atoms, 96 k-points, spin-polarised): 2.2 min (1 k-point for the optics, 49 empty bands) and 20 min (131 empty bands, k·p interpolation between the k-points) on 16 vCPUs (Intel Xeon).", "Together these used 21 vCPU-hours."]}}